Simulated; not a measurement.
{"step": "H2O* + Br* → HBr* + OH*", "face": "Mo(111)", "about": "Part of a network of reactions for the thermal atomic layer deposition of Mo on itself. The slab was cut from the crystal at rev-vdW-DF2's lattice (a = 3.149 Å), and is 9.7 Å thick, with its lowest 50% of atoms held. In rev-vdW-DF2 its surface energy is 8% above that of the lowest face that was tried, (110). In rev-vdW-DF2's tests of this slab with Cl, CO and an adatom, a finer k-mesh than the energies' moved an energy of adsorption by up to 0.03 eV (1.5%), a wider cell (where the site was the same) by 0.010 eV (0.6%), and more held layers by 0.06 eV (3.7%), where the percentages are of those energies' mean size.", "method": "Plane-wave PAW DFT in our DFT code. rev-vdW-DF2 made the structures and vibrations, from starts that learned potentials proposed, and r²SCAN+rVV10, optB88-vdW and RPBE are single points on those structures. optB88-vdW is close kin to rev-vdW-DF2, so their agreement shows little, and RPBE has no dispersion, so it binds large fragments too weakly. A star marks what is adsorbed. Each fragment is alone in its cell on a clean face, where a film that grows is crowded and rough. Energies are electronic, with no zero-point energy unless they say so. The slab is Mo84, with its lowest 42 atoms held, in a cell of 1.20 nm² by 27.5 Å, with a dipole correction. Its k-mesh is 2×2 shifted for structures and 3×3 shifted for energies, which are extrapolated from a Gaussian smearing of 0.2 eV. Each energy had a search for lower electronic states. rev-vdW-DF2's also tested for a magnet, and the other methods have spin only where it found one. Wavenumbers are with the slab held still, so by the reduced mass the stretch of a bond to one of its atoms is too low, by up to about half where that atom is much the lighter. Reactants and products are each at their lowest found, and apart, from runs that aren't among those timed here. Atoms count as bonded within 1.22 times the sum of their covalent radii plus 0.1 Å, and hollows of different stacking aren't told apart.", "search": "The learned potential PET-MAD began 18 scans and 40 guesses with the bonds half made, and refined the lowest, which it also tried at 24 other places. Another learned potential climbed from 32 copies of the lowest tops. DFT tried 4 of the lowest paths, and a lower one may exist. Moves between sites and conformers are taken to be faster than the step. One calculator jumped between all these structures, which is the likely cause of any warning on its trajectory's energy.", "known_errors": ["Against 15 barriers of small molecules on Ru, Rh, Ir and NiAl, derived from measurements (three are those of functionals that match molecular beams, one of them RPBE), the mean absolute error was 0.41 eV (46% of the mean size) in rev-vdW-DF2, 0.50 (55%) in r²SCAN+rVV10, 0.35 (39%) in optB88-vdW and 0.16 (18%) in RPBE. On average rev-vdW-DF2 put the 7 from the gas 0.56 eV (77%) too low, the 5 splittings on the surface 0.29 eV (31%) too low and the 3 recombinations 0.28 eV (22%) too high. In rev-vdW-DF2, 29 differences between them of over 0.2 eV (0.87 on average) were 58% off, and 86% had the right sign. So rev-vdW-DF2 missed our pass mark (0.2 eV and 25%, with differences under 50% off and 85% right in sign). RPBE met it. Trends between faces are barely tested. No measured case had a halogen, a precursor or a large ligand, or was on Mo or a silicide.", "A random 162 steps were searched again on PET-MAD alone, about three times as hard and from another seed. In rev-vdW-DF2 its top was over 0.1 eV lower (about 14% of a typical barrier) in 24, and that much higher in 11. Only 10 of the lower ones were converged saddles that lead to the products, and those were at most 0.5 eV lower.", "As a test of the program alone, VASP made r²SCAN+rVV10 single points on the same structures for 1099 steps of smaller fragments without spin. Its barriers differed from our DFT code's by a mean 0.004 eV (0.6% of their mean size), and by at most 0.03."], "outcome": "The top is a saddle that was converged on DFT's forces, with a negative curvature along its mode. DFT relaxations from its two sides gave the structures before and after it. Those could stop at 0.05 eV/Å, so either may be a shelf and no true minimum. The saddle's mode hardly changes the reacting O–H or H–Br distance, so it's mainly another motion, such as a turn, a slide or an approach to the slab.", "top_above_the_reactants_eV": {"rev-vdW-DF2": 1.51, "r²SCAN+rVV10": 1.67, "optB88-vdW": 1.46, "RPBE": 1.56, "range": "0.21 eV, 14% of their mean size (0.21 eV without RPBE)"}, "reaction_energy_eV": {"rev-vdW-DF2": 1.43, "r²SCAN+rVV10": 1.58, "optB88-vdW": 1.39, "RPBE": 1.42, "range": "0.19 eV, 13% of their mean size (0.19 eV without RPBE)", "signs": "agree"}, "rates": {"about": "By transition-state theory, at kT/h over the highest in free energy of the top and the two sides, with no tunnelling, diffusion or count of equivalent paths. Where two fragments meet, a constant is per site, and is to be multiplied by both coverages. The adsorbate's atoms vibrate harmonically on a rigid slab, with imaginary modes and those under 50 cm⁻¹ raised to that, which understates the entropy of what is loosely bound.", "°C": [200, 300, 400], "forward": {"rev-vdW-DF2_zero_point_change_to_the_top_eV": -0.12, "rev-vdW-DF2_prefactor_over_the_top_at_300_°C_per_s": "8.6e+11", "log10_rate_constant_per_s": {"rev-vdW-DF2": [-2.8, -0.3, 1.6], "r²SCAN+rVV10": [-4.6, -1.7, 0.4], "optB88-vdW": [-2.4, 0.1, 1.9], "RPBE": [-3.3, -0.7, 1.2], "range": [2.2, 1.8, 1.5], "range_without_RPBE": [2.2, 1.8, 1.5]}}, "backward": {"rev-vdW-DF2_zero_point_change_to_the_top_eV": -0.01, "rev-vdW-DF2_prefactor_over_the_top_at_300_°C_per_s": "2.4e+12", "log10_rate_constant_per_s": {"rev-vdW-DF2": [11.6, 11.8, 11.9], "r²SCAN+rVV10": [11.5, 11.7, 11.8], "optB88-vdW": [11.7, 11.8, 11.9], "RPBE": [11.0, 11.3, 11.5], "range": [0.7, 0.5, 0.4], "range_without_RPBE": [0.2, 0.1, 0.1]}}}, "in_rev-vdW-DF2": {"apart": {"H2O*": "O to 1 Mo", "Br*": "Br to 3 Mo", "HBr*": "Br to 1 Mo", "OH*": "O to 2 Mo"}, "along_the_path": {"before": {"eV_against_the_top_on_the_structures_mesh": -1.15, "parting_O1–H3_Å": 1.01, "forming_H3–Br4_Å": 2.16, "bonded": "O to 2 Mo; Br to 1 Mo"}, "top": {"eV_against_the_top_on_the_structures_mesh": 0.0, "parting_O1–H3_Å": 3.94, "forming_H3–Br4_Å": 1.48, "bonded": "O to 2 Mo"}, "after": {"eV_against_the_top_on_the_structures_mesh": -0.09, "parting_O1–H3_Å": 3.71, "forming_H3–Br4_Å": 1.49, "bonded": "O to 2 Mo; Br to 1 Mo"}}, "at_the_top": {"bonds_to_the_slab_Å": {"O1–Mo(s)": [2.1, 2.18]}, "own_bonds_Å": {"O1–H2": 0.98, "H3–Br4": 1.48}, "bader_charge_e": -0.73, "bader_charges_e": {"O1": -1.16, "H2": 0.54, "H3": 0.07, "Br4": -0.18}, "work_function_eV": {"clean": 4.27, "with_it": 3.87}, "d_band_centre_of_the_bonded_atoms_when_clean_eV": -0.15, "largest_move_of_a_slab_atom_Å": 0.09, "wavenumbers_cm-1": "28i 32 44 102 263 273 291 427 496 661 2094 3609", "structure_Å": "O1 0.00 0.00 1.34; H2 0.30 0.74 1.91; H3 3.07 -0.56 3.76; Br4 3.27 -0.56 2.29; Mo(s) 0.92 -0.10 -0.64; Mo(s) -1.62 0.38 0.06"}}, "run_times": ["a search for a fragment's poses with the learned potential PET-MAD (87 atoms): 173 s on 16 vCPUs (AMD EPYC).", "a search for a step's saddles with the learned potential PET-MAD (88 atoms): 1,187 s on 16 vCPUs (Intel Xeon).", "rev-vdW-DF2 search for a saddle and its ends in our DFT code, with the learned potential PET-MAD choosing the steps, 2 runs (88 atoms): 1,403 to 2,158 s each on 16 vCPUs (AMD EPYC, Intel Xeon).", "rev-vdW-DF2 relaxation of a slab in our DFT code (84 atoms): 71 s on 16 vCPUs (Intel Xeon).", "rev-vdW-DF2 single point on a slab in our DFT code, with a search for lower electronic states, 3 runs (84 to 88 atoms): 73 to 595 s each on 16 vCPUs (AMD EPYC, Intel Xeon).", "r²SCAN+rVV10 single point on a slab in our DFT code, with a search for lower electronic states, 2 runs (84 to 88 atoms): 182 to 220 s each on 16 vCPUs (AMD EPYC).", "optB88-vdW single point on a slab in our DFT code, with a search for lower electronic states, 2 runs (84 to 88 atoms): 70 to 124 s each on 16 vCPUs (AMD EPYC).", "RPBE single point on a slab in our DFT code, with a search for lower electronic states, 2 runs (84 to 88 atoms): 80 to 194 s each on 16 vCPUs (AMD EPYC, Intel Xeon).", "searches for saddles and their ends with a learned potential, and not DFT (88 atoms): 44 s on one shared H100.", "rev-vdW-DF2 force constants of an adsorbate by finite differences in our DFT code (88 atoms): 752 s on 16 vCPUs (AMD EPYC)."]}